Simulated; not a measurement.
{"property": "adsorption energy", "adsorbate": "Zr(NMe2)4", "adsorbate_name": "tetrakis(dimethylamido)zirconium", "adsorbate_formula": "C8H24N4Zr", "surface": "bare rutile SnO₂(110)", "series": ["Adsorption of compounds of Zr on bare rutile SnO₂(110), changing the ligands", "Adsorption of the compounds M(NMe2)4 on bare rutile SnO₂(110), changing the central atom M", "Adsorption of Zr(NMe2)4 on bare oxides, changing the oxide", "Adsorption of Zr(NMe2)4 on rutile SnO₂(110), changing how the surface is ended"], "definition": "The energy of the slab with one adsorbate, less those of the relaxed clean slab and the free adsorbate, so that a negative one means binding. It has no zero-point, thermal or spin–orbit term.", "method": "Plane-wave PAW DFT, with a dipole correction and Gaussian smearing of 0.01 eV, extrapolated to none. r²SCAN+rVV10 relaxed the slabs at a cutoff of 570 eV with the Γ point. rev-vdW-DF2, RPBE-D3 and HSE06-D3 are self-consistent single points on those structures, at 510 eV. D3 is the dftd3 library's, with zero damping for RPBE and Becke–Johnson damping for HSE06. The free adsorbate is in a box, at Γ, relaxed from a conformer that the learned potential OrbMol chose. The DFT code's cutoffs are the middle of a smooth edge, and its single points have its search for lower electronic states. Its runs with the adsorbate are spin-polarised, with a free moment. This state may have a partly filled band, so it and the clean slab also had single points with a Γ-centred 3×3 mesh. Those raise its energy in r²SCAN+rVV10 by 0.31 eV (7% of the first value), and give the values here. The structures were relaxed on the first mesh, from which the levels, moments and other properties come too. The lowest few structures were ranked again on the denser mesh, which gives the other relaxed structures' energies.", "slab": "The slab was cut from the bulk crystal, with 4 trilayers, of which the lowest 2 are held. Its back is bare and relaxed. Its cell has 96 O and 48 Sn, and one adsorbate on one side, which is 0.78 per nm².", "search": "The learned potential PET-MAD with D3 and another learned potential proposed poses from 240 starts and 48 further moves. DFT took a few steps in 10 trials, and went on to relax 4. The search was for the whole molecule, and didn't look for its reactions, whose products may lie much lower. Starts were put in contact, so a barrier may lie between the gas and a structure here.", "known_errors": "Against 25 measured energies of small molecules on bare MgO, TiO₂ and ZnO, r²SCAN+rVV10 passed our check. It missed them by 0.12 eV on average (20% of their mean), always binding too strongly, and changes between like cases by 0.08 eV (23%). The other methods' errors in the energies were 9% in rev-vdW-DF2, 17% in RPBE-D3, 24% in HSE06-D3 and 19% in ωB97M-V. None of those adsorbates had Zr, so this case counts as unchecked. In 76 adsorptions of molecules on silicon and, less often, its oxide and nitride, mostly weak ones, the mean differences from our values corrected to CCSD(T) were 8% (0.05 eV) for r²SCAN+rVV10, 10% for rev-vdW-DF2, 12% for ωB97M-V, 15% for RPBE-D3 and 17% for HSE06-D3. In 70 random cases, two searches that were at least as thorough as this one differed by over 0.05 eV in five (by up to 1.2 eV, or about 50%), and in a sixth only one of them found a minimum with the molecule whole. So a lower structure is missed in a few per cent or more. In 25 cases, 1.3 to 2 times the area moved the energy by 0.02 eV on average (1%), and 0.19 at most. In 27 cases on nine crystalline faces, a slab half as thick again moved it by 0.01 eV on average (1%) and 0.08 at most, but on rutile TiO₂(110) the thickness moved it by up to 0.3 eV (12%).", "notes": ["Binding on this face changes with the number of layers. On the bare slab, split water is bound about 0.1 eV (6%) more weakly than with five or six."], "doubts": ["Some of these results are doubtful; see the notes after them."], "adsorption_energy_eV": {"r²SCAN+rVV10": -4.38, "rev-vdW-DF2": -3.86, "RPBE-D3": -3.38, "HSE06-D3": null}, "why_null": {"HSE06-D3": "It was run only on the first mesh, which is too coarse for this state."}, "agreement": "The 3 functionals agree on the sign. They span 1.00 eV, or 23% of r²SCAN+rVV10's value.", "energy_from_the_free_adsorbate_on_the_first_mesh_which_is_too_coarse_eV": {"r²SCAN+rVV10": -4.7, "rev-vdW-DF2": -4.17, "RPBE-D3": -3.69, "HSE06-D3": -4.4}, "log10_of_the_desorption_rate_per_s": {"about": "Only an estimate, which takes the binding energy for the barrier. Its prefactor of 1e16 per second is assumed, and could be off by two or three powers of ten. Each 0.1 eV of error in the energy is about another, and r²SCAN+rVV10 mostly binds too strongly, so the true rate is probably higher, and may lie outside the range. A reaction may come first.", "150 °C": {"r²SCAN+rVV10": -36, "range_over_the_functionals": [-36, -24]}, "300 °C": {"r²SCAN+rVV10": -23, "range_over_the_functionals": [-23, -14]}}, "in_r²SCAN+rVV10": {"geometry": {"about": "A bond here is a distance within 0.4 Å of the sum of two covalent radii, or 0.3 Å with H.", "binding": "Its Zr is bonded to 3 O of the surface; 2 of its N are each bonded to 1 Sn of the surface.", "bonds_to_the_surface": {"adsorbate Zr (which had bonds to 4 N) to surface O (which had bonds to 2 Sn)": {"ang": [2.12, 2.17], "bond_index_ICOBI": [0.66, 0.56]}, "adsorbate Zr (which had bonds to 4 N) to surface O (which had bonds to 3 Sn)": {"ang": [2.48], "bond_index_ICOBI": [0.21]}, "adsorbate N (which had bonds to 2 C and 1 Zr) to surface Sn (which had bonds to 5 O)": {"ang": [2.23, 2.27], "bond_index_ICOBI": [0.51, 0.49]}}, "height_of_its_lowest_N_over_the_outermost_O_ang": 0.88, "its_most_changed_bonds_free_and_adsorbed_ang": {"Zr–N": [[2.059, 2.386], [2.058, 2.381], [2.058, 2.236], [2.058, 2.146]], "C–N": [[1.443, 1.486], [1.443, 1.477], [1.448, 1.482], [1.448, 1.479]], "C–H": [[1.101, 1.077], [1.097, 1.082], [1.092, 1.079], [1.098, 1.089]]}, "largest_move_in_the_slab_but_for_H_ang": {"Sn": 0.37}, "shortest_distance_to_its_periodic_images_ang": 4.47}, "parts_of_the_energy_on_the_first_mesh_eV": {"straining_the_slab": 2.44, "straining_the_adsorbate": 4.42, "between_its_periodic_images_without_the_slab": -0.02, "joining_the_two_in_those_shapes": -11.54}, "rVV10's_term_within_the_whole_eV": -1.24, "bader_charges_e": {"net_on_the_adsorbate's_atoms": 0.99, "at_its_closest_bonds_before_and_after": {"surface O (which had bonds to 2 Sn)": [-1.22, -1.3], "adsorbate Zr (which had bonds to 4 N)": [2.36, 2.56], "surface O (which had bonds to 3 Sn)": [-1.27, -1.33], "adsorbate N (which had bonds to 2 C and 1 Zr)": [-1.26, -1.23]}}, "dipole_of_the_free_adsorbate_debye": 0.03, "shift_of_the_vacuum_level_on_adsorption_eV": -2.68, "moments_muB": {"free_adsorbate": 0.0, "clean_slab": 0.0, "slab_with_the_adsorbate": 0.0, "of_which_on_the_adsorbate_by_hirshfeld": 0.97, "largest_on_an_atom_of_the_slab": {"Sn": -0.05}}, "other_relaxed_structures": [{"binding": "Its Zr is bonded to 3 O of the surface; 1 of its N is bonded to 1 O of the surface; 2 of its N are each bonded to 1 Sn of the surface.", "closest_bonds": ["adsorbate Zr (which had bonds to 4 N) to surface O (which had bonds to 2 Sn), 2.14 Å", "adsorbate Zr (which had bonds to 4 N) to surface O (which had bonds to 2 Sn), 2.31 Å"], "energy_from_the_same_zero_eV": -2.94}, {"binding": "It is split into C6H18N3Zr (bonded to the surface's O) and C2H6N (bonded to the surface's Sn). Within the adsorbate 1 Zr–N bond opened.", "energy_from_the_same_zero_eV": -3.9}], "structure": {"about": "In Å, from the slab's nearest atom, with z along the outward normal.", "cell_ang": [[11.709, 0.0, 0.0], [4.018, 10.997, 0.0], [0.0, 0.0, 37.0]], "adsorbate": ["Zr 0.56 1.70 1.13", "C 1.55 -1.24 2.32", "N 1.83 0.15 2.11", "C 3.08 0.57 2.68", "H 2.37 -1.85 1.92", "H 1.48 -1.47 3.39", "H 0.63 -1.53 1.82", "H 3.11 0.36 3.76", "H 3.25 1.63 2.52", "H 3.92 0.03 2.22", "C 0.22 5.07 1.65", "N 1.02 4.04 0.95", "C 2.40 4.30 1.41", "H 0.78 6.02 1.67", "H -0.70 5.29 1.14", "H 0.01 4.77 2.68", "H 3.13 3.55 1.11", "H 2.42 4.37 2.50", "H 2.76 5.27 1.06", "C -2.57 0.96 1.37", "N -1.78 2.11 0.90", "C -2.36 3.25 1.65", "H -2.18 -0.01 1.08", "H -3.61 1.03 1.01", "H -2.65 1.00 2.46", "H -2.02 3.22 2.69", "H -2.09 4.20 1.21", "H -3.45 3.20 1.62", "C -0.47 0.75 3.88", "N 0.24 1.84 3.24", "C 0.86 2.67 4.25", "H -0.83 0.03 3.15", "H 0.19 0.21 4.58", "H -1.33 1.12 4.45", "H 1.39 3.51 3.81", "H 0.10 3.09 4.93", "H 1.56 2.10 4.87"], "nearest_atoms_of_the_slab": ["O 0.00 0.00 0.00", "O 2.39 1.69 -0.04", "O -1.27 7.14 0.03", "Sn -1.93 2.46 -1.30", "Sn 0.76 4.31 -1.29", "O -2.60 -2.05 0.06", "O 5.22 3.41 0.05", "O -3.87 5.30 0.02", "O 0.17 2.30 -1.25", "O -1.30 4.43 -1.19", "O -2.53 0.48 -1.46", "O 2.82 4.22 -1.45", "Sn 3.97 2.53 -1.21", "Sn -1.34 -1.18 -1.21", "O -3.99 2.57 -1.19", "Sn -4.56 0.68 -1.57", "O 1.35 6.30 -1.15", "Sn 3.33 6.20 -1.56", "Sn 1.37 0.60 -1.50", "Sn -2.51 6.14 -1.18", "O 2.53 -1.06 -1.20", "O -0.06 -2.85 -1.14", "Sn -5.15 4.32 -1.14", "Sn 0.10 7.99 -1.13", "O 5.33 6.04 -1.25", "O -5.11 -1.26 -1.26", "O 5.09 0.75 -1.15", "Sn 1.95 -3.04 -1.56"]}}, "orbital_levels_from_the_vacuum_eV": {"about": "A thin slab's edges differ from a thick crystal's, and may be those of either face. An empty level within 1.2 eV of the vacuum is left out.", "r²SCAN+rVV10": {"clean_slab_over_the_whole_zone": {"highest_filled": -7.83, "lowest_empty": -6.4}, "free_adsorbate": {"highest_filled": -4.71}, "with_the_adsorbate_on_the_mesh": {"highest_filled": -4.01, "lowest_empty": -3.95, "shares_of_those_on_the_adsorbate": [0.04, 0.04]}}, "HSE06": {"clean_slab_over_the_whole_zone": {"highest_filled": -8.64, "lowest_empty": -6.22}, "free_adsorbate": {"highest_filled": -5.35}, "with_the_adsorbate_on_the_mesh": {"highest_filled": -3.96, "lowest_empty": -3.77, "shares_of_those_on_the_adsorbate": [0.04, 0.03]}}}, "notes_on_the_results": {"doubts": ["In rev-vdW-DF2 and RPBE, the slab with the adsorbate ended with another spin than that in which it was relaxed.", "In HSE06, the DFT code gave the warning gap_may_close for the slab with the adsorbate.", "With the adsorbate the slab has little or no gap in r²SCAN+rVV10, so the energy may depend more than usual on the cell, the mesh and the functional."]}, "runs_below": "They are those on the slab with its adsorbate, and any that ran out of memory. The references' had like inputs, and are left out with their warnings. The first steps were stopped after six on purpose, which the DFT code can call a failure.", "run_times": ["run in the DFT code that needed more memory, 2 runs: 66 to 130 s each on 8 vCPUs (AMD EPYC).", "relaxations with a learned potential, and not DFT (181 atoms): 77 s on one shared H100.", "search for poses with the learned potential PET-MAD-S 1.6.0 and D3 (181 atoms): 2,690 s on 16 vCPUs (Intel Xeon).", "r²SCAN+rVV10 first steps from several poses in the DFT code, 3 runs (181 atoms): 537 to 1,833 s each on 8 vCPUs (AMD EPYC, Intel Xeon).", "r²SCAN+rVV10 relaxation, 4 runs (181 atoms): 282 to 760 s each on 8 vCPUs (AMD EPYC, Intel Xeon).", "r²SCAN+rVV10 single point, 6 runs (181 atoms): 170 to 810 s each on 16 vCPUs (AMD EPYC, Intel Xeon).", "r²SCAN+rVV10 relaxation (181 atoms): 561 s on 16 vCPUs (Intel Xeon).", "rev-vdW-DF2 and RPBE single points (181 atoms): 907 s on 16 vCPUs (AMD EPYC).", "HSE06 single point (181 atoms): 2,041 s on 16 vCPUs (Intel Xeon).", "r²SCAN+rVV10 single point (181 atoms): 608 s on 32 vCPUs (AMD EPYC).", "rev-vdW-DF2 single point (181 atoms): 503 s on 32 vCPUs (AMD EPYC).", "RPBE single point (181 atoms): 470 s on 32 vCPUs (AMD EPYC)."]}